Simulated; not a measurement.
{"subject": "a clean grain boundary", "material": "Ru (hcp)", "boundary": "Σ7 (41-50)[0001] symmetric tilt boundary", "method": "Plane-wave PAW DFT in our DFT code, at 0 K, without vibrations or spin–orbit coupling. The cell is a periodic bicrystal of 96 atoms, with two equivalent boundaries about 13 Å apart. r²SCAN relaxed its atoms (to 0.01 eV/Å, from a shaken start in place of the program's test for saddles) and its third vector, with the other two held at r²SCAN's bulk lattice. The boundary's energy is the bicrystal's excess over the perfect crystal, on the same k-points in the plane. The work of separation is the energy to part one boundary into two faces in the same repeat, so it has no plastic work and no larger reconstruction. The faces are as the cut leaves them, and may keep part of the boundary. r²SCAN relaxed the faces on a coarser mesh, and their energy is on the bicrystal's. The values in PBEsol and RPBE are single points on r²SCAN's structures, scaled evenly to each method's own bulk volume. The bicrystal's mesh has 60 k-points, a Gaussian smearing of 0.15 eV is extrapolated to none, and the smooth cutoff's middle is 450 eV in r²SCAN, 450 eV in PBEsol and 450 eV in RPBE. The search for lower electronic states was on for these energies.", "search": "Potentials only proposed the structures. 544 trials, many with annealing, varied the grains' slide and the boundary's number of atoms, in repeats of up to 2 coincidence cells. Most ran on the learned potential NEP89, and the learned potential PET-MAD ranked the best. The first two searches, which were independent, ended on the same energy. r²SCAN relaxed 4 candidates, and this is the lowest that ended soundly, or the simplest within 0.003 J/m² plus 0.7% of it. The cut is the weakest that the potential found among 71 flat and wavy ones.", "lab_check": "This sort missed its lab check, of clean boundaries in metals. The median of three of our higher-energy boundaries stood for a polycrystal. The energies were measured hot, and ours are at 0 K. Works of separation are unchecked.", "our_tests": "These are of samples from all our crystals. Of 62 boundaries searched again, about three times as long and from other seeds, 4 fell by 3 to 5% in energy and no other by over 1%. In 30, grains 1.7 times as thick changed the energy by 1.3% on average (at most 6.5%), and the excess volume by 0.03 Å (10% of its mean). Relaxing 13 again, with no symmetry and the program's own tolerances and test for saddles, left 12 within 0.5%, while one grain of the other transformed. On six, VASP's r²SCAN was within 3% of our DFT code's in the work of separation, and in the energy within 4%, or 0.003 J/m² for a twin of 0.02.", "geometry": {"relation": "The upper grain is the lower one turned by 180° about the boundary's normal.", "disorientation_deg": 21.8, "lower_grain's_directions": {"x": "[0001]", "y": "[2-310]"}, "r²SCAN_lattice_constants_A": [2.704, 2.704, 4.262], "in_series": ["symmetric tilt about [0001], at 38.2° (the tilt angle, which is 0° on (11-20))", "twins by 180° about the boundary's normal"]}, "boundary_energy_J_m2": {"r²SCAN": 2.053, "PBEsol": 2.178, "RPBE": 1.87}, "work_of_separation_J_m2": {"r²SCAN": 4.73, "PBEsol": 5.21, "RPBE": 4.05}, "agreement": "The methods agree on the sign of the boundary's energy, and span 15% of r²SCAN's value. The methods agree on the sign of the work of separation, and span 25% of r²SCAN's value.", "r²SCAN_form": {"about": "A bond joins atoms within 3.24 Å. An atom is disturbed if its nearest shells, of twelve or more atoms, lie, as a root mean square, over a tenth of the shortest bond from their places in either grain. A hole's radius is the distance from its middle to the nearest nucleus. Counts are for one boundary.", "excess_volume_A3_per_A2": 0.29, "repeat_in_coincidence_cells": 1, "repeat's_area_A2": 52.8, "the_boundary's_plane_is": "a glide plane", "disturbed_atoms_per_nm2": 30.3, "net_bonds_missing_per_nm2": 11.4, "bonds_cut_in_separation_per_nm2": 49.2, "shortest_distances_A": {"bicrystal": {"Ru–Ru": 2.41}, "bulk": {"Ru–Ru": 2.64}}, "roomiest_hole's_radius_A": {"bicrystal": 2.03, "bulk": 1.89}}, "r²SCAN_sites": {"about": "The 12 most disturbed of the boundary's unlike sites, and then the bulk's.", "columns": ["element", "height_over_the_boundary_A", "in_each_repeat", "bonds", "shortest_bond_A", "mean_bond_A", "voronoi_volume_A3", "bader_charge_e"], "rows": [["Ru", 0.85, 2, 11, 2.41, 2.72, 14.1, -0.02], ["Ru", 0.24, 2, 11, 2.58, 2.65, 13.7, -0.03], ["Ru", 0.35, 2, 11, 2.42, 2.77, 15.1, -0.02], ["Ru", 1.05, 2, 12, 2.56, 2.71, 14.0, -0.01], ["Ru", 2.34, 2, 11, 2.57, 2.63, 13.4, -0.01], ["Ru", 1.5, 2, 13, 2.67, 2.83, 15.6, 0.01], ["Ru", 1.55, 2, 11, 2.6, 2.75, 15.4, 0.01], ["Ru", 1.31, 2, 11, 2.41, 2.65, 13.3, 0.0], ["Ru", 2.84, 2, 12, 2.51, 2.69, 13.4, 0.0], ["Ru", 2.26, 2, 11, 2.57, 2.65, 13.6, 0.01], ["Ru", 2.61, 2, 12, 2.64, 2.68, 13.6, -0.01], ["Ru", 3.08, 2, 12, 2.63, 2.71, 14.0, 0.02], ["Ru", "bulk", null, 12, 2.64, 2.67, 13.5, 0.0]]}, "r²SCAN_other_forms": [{"repeat_in_coincidence_cells": 1, "boundary_energy_J_m2": 2.11, "excess_volume_A3_per_A2": 0.32}, {"repeat_in_coincidence_cells": 2, "boundary_energy_J_m2": 2.161, "excess_volume_A3_per_A2": 0.31}], "r²SCAN_structure": {"about": "The relaxed bicrystal, in Cartesian Å. One boundary lies at z = 12.55, and the other at about 0.", "cell": [[4.262, 0.0, 0.0], [0.0, 12.392, 0.0], [0.0, 0.0, 25.108]], "atoms": ["Ru 0.00 8.40 0.24", "Ru 0.00 5.80 0.35", "Ru 2.13 9.89 0.85", "Ru 2.13 7.03 1.05", "Ru 0.00 2.62 1.31", "Ru 2.13 4.30 1.50", "Ru 0.00 0.04 1.55", "Ru 2.13 1.54 2.26", "Ru 0.00 9.95 2.34", "Ru 0.00 7.23 2.61", "Ru 2.13 11.43 2.84", "Ru 0.00 4.59 3.08", "Ru 2.13 8.69 3.23", "Ru 2.13 6.04 3.62", "Ru 0.00 1.86 3.77", "Ru 2.13 3.39 4.12", "Ru 0.00 11.69 4.34", "Ru 0.00 9.00 4.74", "Ru 2.13 0.76 4.85", "Ru 0.00 6.33 5.18", "Ru 2.13 10.49 5.27", "Ru 0.00 3.67 5.70", "Ru 2.13 7.82 5.74", "Ru 2.13 5.14 6.18", "Ru 0.00 1.05 6.37", "Ru 0.00 10.77 6.81", "Ru 2.13 2.52 6.85", "Ru 0.00 8.09 7.28", "Ru 2.13 12.25 7.37", "Ru 0.00 5.44 7.70", "Ru 2.13 9.58 7.82", "Ru 2.13 6.90 8.21", "Ru 0.00 2.80 8.43", "Ru 2.13 4.34 8.78", "Ru 0.00 0.16 8.93", "Ru 0.00 9.90 9.33", "Ru 2.13 1.60 9.48", "Ru 0.00 7.16 9.72", "Ru 2.13 11.35 9.94", "Ru 2.13 8.64 10.21", "Ru 0.00 4.66 10.30", "Ru 2.13 6.16 11.00", "Ru 0.00 1.90 11.05", "Ru 2.13 3.57 11.24", "Ru 0.00 11.56 11.50", "Ru 0.00 8.70 11.70", "Ru 2.13 0.40 12.21", "Ru 2.13 10.19 12.31", "Ru 0.00 3.99 12.79", "Ru 0.00 6.59 12.90", "Ru 2.13 2.50 13.40", "Ru 2.13 5.36 13.61", "Ru 0.00 9.77 13.87", "Ru 2.13 8.09 14.05", "Ru 0.00 12.35 14.11", "Ru 2.13 10.86 14.81", "Ru 0.00 2.45 14.90", "Ru 0.00 5.16 15.16", "Ru 2.13 0.96 15.39", "Ru 0.00 7.80 15.63", "Ru 2.13 3.70 15.78", "Ru 2.13 6.35 16.17", "Ru 0.00 10.53 16.32", "Ru 2.13 9.00 16.68", "Ru 0.00 0.70 16.90", "Ru 0.00 3.39 17.29", "Ru 2.13 11.64 17.41", "Ru 0.00 6.06 17.73", "Ru 2.13 1.90 17.83", "Ru 0.00 8.72 18.25", "Ru 2.13 4.57 18.30", "Ru 2.13 7.25 18.74", "Ru 0.00 11.34 18.92", "Ru 0.00 1.62 19.36", "Ru 2.13 9.87 19.41", "Ru 0.00 4.30 19.83", "Ru 2.13 0.14 19.93", "Ru 0.00 6.95 20.25", "Ru 2.13 2.81 20.37", "Ru 2.13 5.50 20.76", "Ru 0.00 9.59 20.99", "Ru 2.13 8.05 21.34", "Ru 0.00 12.23 21.49", "Ru 0.00 2.50 21.88", "Ru 2.13 10.79 22.03", "Ru 0.00 5.23 22.27", "Ru 2.13 1.04 22.50", "Ru 2.13 3.75 22.76", "Ru 0.00 7.73 22.85", "Ru 2.13 6.23 23.56", "Ru 0.00 10.49 23.61", "Ru 2.13 8.82 23.79", "Ru 0.00 0.83 24.05", "Ru 0.00 3.69 24.26", "Ru 2.13 11.99 24.76", "Ru 2.13 2.21 24.87"]}, "notes_on_the_results": {"doubts": ["In r²SCAN, PBEsol and RPBE the cleaved cell is spin-polarised."]}, "run_times": ["search for the boundary's low forms, on the learned potential NEP89 (in LAMMPS) and the learned potential PET-MAD, 2 runs: 361 to 484 s each on 16 vCPUs (AMD EPYC).", "r²SCAN relaxation of the bulk, in our DFT code (2 atoms): 21 s on 16 vCPUs (AMD EPYC).", "r²SCAN relaxation of one form of the boundary, with single points of it and of the perfect crystal, in our DFT code, 3 runs (92 to 96 atoms): 360 to 750 s each on 16 vCPUs (AMD EPYC, Intel Xeon).", "r²SCAN relaxation of one form of the boundary, with single points of it and of the perfect crystal, in our DFT code (198 atoms): 723 s on 32 vCPUs (AMD EPYC).", "r²SCAN single points of the bicrystal and the perfect crystal, in our DFT code, 2 runs (94 to 96 atoms): 1,147 to 3,195 s each on 16 vCPUs (AMD EPYC).", "search for the weakest cut, on the learned potential PET-MAD (96 atoms): 93 s on 16 vCPUs (AMD EPYC).", "r²SCAN relaxation and single point of the cleaved cell, in our DFT code (96 atoms): 13,351 s on 32 vCPUs (Intel Xeon).", "PBEsol relaxation of the bulk, in our DFT code (2 atoms): 17 s on 16 vCPUs (AMD EPYC).", "PBEsol single points of the bicrystal and the perfect crystal, in our DFT code (96 atoms): 543 s on 16 vCPUs (AMD EPYC).", "PBEsol single point of the cleaved cell, in our DFT code (96 atoms): 1,219 s on 32 vCPUs (Intel Xeon).", "RPBE relaxation of the bulk, in our DFT code (2 atoms): 17 s on 16 vCPUs (AMD EPYC).", "RPBE single points of the bicrystal and the perfect crystal, in our DFT code (96 atoms): 641 s on 16 vCPUs (AMD EPYC).", "RPBE single point of the cleaved cell, in our DFT code (96 atoms): 3,819 s on 32 vCPUs (AMD EPYC).", "r²SCAN single points of the bicrystal and the perfect crystal, in our DFT code (198 atoms): 3,785 s on 32 vCPUs (Intel Xeon)."]}